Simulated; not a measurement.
{"material": "amorphous SiO₂/largely crystalline HfO₂ with an oxide layer of 75% Ga and 25% Tl", "family": "dipole layers between amorphous silica and largely crystalline hafnia", "design": {"dopant": "Tl", "codopant": "Ga", "share": 75}, "added_cations_1e14_per_cm2": {"Ga": 5.44, "Tl": 1.81}, "method": "Learned potentials made this structure. NEP89 quenched the two films, and PET-MAD relaxed them, and then, with every mass set to 25 u, melted the middle of the stack at 5000 K, held it at 3200 K for 4.5 ps, cooled it to 1400 K in 9 ps and then to 100 K, and relaxed it. r²SCAN at 500 eV (PAW, Γ point, dipole correction) then relaxed it for up to 12 steps, towards 0.12 eV/Å. Atoms tagged 0 stayed where the potentials put them, and those tagged 2 moved as one body. The undoped stacks' and crystalline oxides' values were calculated beforehand in the DFT code, with the same PAW files. A threshold shift is the vacuum step of a blank, which is the same stack with a layer of HfO₂, less this stack's.", "check_against_measurements": "This method missed its check: for six elements, differences between mean shifts were 0.32 V off, where 0.25 was allowed and predicting no change gives 0.44. That supports a large change's direction, and not its size. The other quantities are unchecked. No measured shift was compared for Ga. No measured shift was compared for Tl.", "limits": "There is no silicon channel, gate metal or fixed charge, and the layer was put at the interface by hand. The potentials have no explicit long-range electrostatics. PET-MAD's energies favour large dipoles more than r²SCAN's do, so it probably exaggerates differences between layers. The slab's free faces can set its gap. The melt's height is fixed by an assumed volume for each oxide, which the added thickness mostly repeats.", "note": "This is one small glass. Its step scatters from glass to glass by 0.6 to 1.2 V, depending on the layer, so only the mean of many is a prediction. A state's shares are as the DFT code divides it among the atoms, and another division would give other shares.", "zero_of_the_shifts": "The blank only adds HfO₂ to HfO₂, which should shift nothing, yet its vacuum step lies 0.26 ± 0.05 V from that of the stack with no layer, for an unknown cause. So the zero of these shifts is unsure by about that much, and those from the blank were mostly more negative than the measured ones.", "threshold_shift_of_all_cells_V": {"mean": -0.435, "standard_error": 0.077, "cells": 125, "mean_from_the_stack_with_no_layer": -0.174}, "r2SCAN": {"vacuum_step_hafnia_less_silica_eV": -0.509, "slab_gap_eV": 3.888, "highest_filled_state_shares": {"O": 0.91, "Si": 0.0, "Hf": 0.04, "Tl": 0.02, "Ga": 0.03}, "lowest_empty_state_shares": {"O": 0.4, "Si": 0.02, "Hf": 0.03, "Tl": 0.46, "Ga": 0.08}, "threshold_shift_V": -0.442, "largest_force_left_eV_per_angstrom": 0.065, "dopants": {"Ga": {"effective_coordination_number": 4.06, "oxygen_bond_angstrom": 1.85, "share_of_its_oxygens_on_Si": 0.3, "share_of_its_oxygens_on_Hf": 0.7}, "Tl": {"effective_coordination_number": 4.03, "oxygen_bond_angstrom": 2.776, "share_of_its_oxygens_on_Si": 0.22, "share_of_its_oxygens_on_Hf": 0.78}}, "Si_O_Si_bridges": 44, "oxygens_on_one_Si": 8, "O_O_bonds": 0}, "structure_from_the_learned_potentials": {"cell_angstrom": [10.5, 10.5, 29.0], "elements": "O O O O Si O O Si O O O Si O O Si O O Si O O O O O O O O O O Si O Si O Si O O Si O Si O O O O Si O Si O O Si O O Si Si Si O O Si O O O O O Si Si O Si Si O Si Si Si O O O O O O O O O O Hf Hf Hf Hf Hf O Hf O O Hf Hf O O O O O O O O Hf O O O Hf Hf O Hf O O Hf Hf O Hf O O Hf O O O O O O Hf O O Hf Hf Hf O O Hf Hf Hf O Hf O O O O O O O O O Tl O O Ga O O Ga O O Ga O O Ga O Ga Tl Ga O", "tags": "010000101011000010001100101101100111011101101010101010001111111000110110212121212221211122121222221122121221111222212111122112112111222211111221111111111111111111", "positions_angstrom": [[1.927, 1.31, 7.807], [7.243, 7.478, 11.849], [3.949, 4.829, 6.036], [0.362, 1.265, 5.686], [1.901, 1.433, 6.174], [4.692, 8.739, 5.552], [6.327, 5.288, 12.75], [2.369, 4.428, 6.166], [10.364, 1.26, 12.546], [0.579, 6.617, 7.61], [2.766, 7.363, 16.543], [4.726, 5.448, 13.022], [9.398, 4.539, 7.387], [5.057, 4.369, 8.236], [8.849, 8.543, 6.231], [2.846, 0.21, 5.66], [8.982, 9.386, 12.636], [0.757, 1.27, 8.923], [10.086, 7.746, 5.51], [2.122, 8.178, 6.031], [1.019, 9.463, 12.288], [0.019, 6.392, 12.154], [7.41, 8.107, 5.598], [7.438, 3.297, 8.612], [5.378, 3.11, 10.51], [5.612, 6.641, 6.845], [4.846, 7.909, 9.711], [2.412, 8.1, 10.563], [5.364, 5.053, 6.806], [0.105, 8.718, 9.737], [4.254, 2.769, 11.665], [6.166, 9.104, 7.67], [8.04, 3.655, 7.135], [2.732, 2.633, 11.243], [0.237, 5.083, 9.753], [9.122, 8.276, 9.353], [9.86, 1.13, 8.119], [10.305, 10.2, 13.126], [4.733, 1.294, 12.198], [0.385, 2.477, 9.903], [2.357, 2.89, 5.612], [8.09, 9.253, 10.115], [7.175, 5.876, 11.515], [6.804, 4.389, 6.324], [9.805, 5.768, 10.862], [1.598, 4.3, 7.621], [4.276, 9.143, 11.974], [5.981, 8.136, 6.362], [6.647, 10.138, 12.045], [1.528, 5.65, 5.411], [5.162, 10.411, 11.477], [9.491, 1.085, 6.532], [6.136, 4.013, 9.385], [8.904, 10.156, 6.08], [3.611, 9.394, 7.858], [0.962, 7.053, 6.092], [4.254, 3.893, 12.841], [8.554, 4.938, 11.532], [8.931, 6.808, 9.976], [1.45, 0.246, 10.104], [6.509, 5.431, 10.102], [7.749, 9.019, 11.69], [3.929, 7.83, 11.062], [8.875, 8.168, 7.806], [4.966, 9.235, 8.749], [0.256, 5.11, 8.125], [4.118, 6.434, 11.842], [10.328, 6.17, 13.795], [3.306, 9.262, 6.258], [1.267, 9.208, 10.716], [5.12, 10.464, 9.834], [8.444, 2.309, 6.312], [2.635, 6.6, 23.527], [2.558, 2.716, 19.799], [2.63, 1.35, 23.53], [2.211, 9.692, 15.912], [6.132, 9.04, 23.586], [9.806, 2.588, 19.625], [4.38, 1.39, 21.576], [2.606, 0.996, 17.764], [9.633, 5.228, 22.056], [4.383, 2.643, 23.16], [0.884, 7.892, 23.157], [9.659, 4.137, 18.387], [7.881, 7.892, 23.157], [0.466, 8.221, 17.57], [0.905, 6.945, 19.38], [9.664, 0.114, 19.895], [7.882, 1.392, 21.575], [0.883, 2.642, 23.158], [1.022, 1.415, 19.225], [2.633, 9.04, 23.589], [2.708, 5.546, 19.918], [0.884, 4.114, 21.769], [0.879, 1.391, 21.574], [2.633, 3.791, 23.587], [9.631, 6.596, 23.528], [7.88, 6.642, 21.573], [4.418, 6.066, 14.438], [3.136, 9.365, 17.754], [6.131, 6.599, 23.527], [9.633, 3.788, 23.581], [4.408, 5.59, 17.839], [2.635, 10.478, 22.061], [9.416, 9.397, 18.23], [6.132, 1.35, 23.53], [6.132, 5.229, 22.056], [10.31, 10.234, 14.712], [7.783, 8.217, 17.878], [7.882, 6.882, 19.443], [2.696, 4.17, 18.436], [7.882, 9.365, 21.77], [6.133, 10.479, 22.06], [9.633, 9.036, 23.581], [6.133, 3.79, 23.584], [8.005, 1.439, 19.507], [4.38, 6.64, 21.57], [9.55, 5.459, 19.934], [4.834, 0.072, 17.886], [0.972, 3.062, 17.791], [4.645, 3.06, 18.322], [4.382, 4.113, 21.77], [4.382, 7.891, 23.158], [6.113, 0.592, 19.976], [0.047, 0.49, 17.53], [7.883, 2.643, 23.158], [4.175, 1.348, 19.383], [6.167, 4.371, 17.961], [4.383, 9.363, 21.771], [2.821, 4.33, 16.29], [0.982, 3.728, 15.728], [4.49, 6.976, 19.439], [9.634, 10.478, 22.058], [0.886, 9.365, 21.771], [2.633, 5.228, 22.057], [7.882, 4.115, 21.768], [7.621, 3.128, 18.53], [6.483, 4.438, 16.0], [6.172, 5.5, 19.772], [9.641, 7.975, 19.705], [9.502, 3.927, 16.275], [9.633, 1.346, 23.53], [0.882, 6.639, 21.573], [0.872, 5.447, 18.063], [8.048, 2.714, 13.097], [2.615, 0.05, 19.936], [0.734, 4.878, 14.152], [6.273, 9.397, 18.391], [1.471, 2.022, 15.024], [7.744, 0.164, 18.004], [0.96, 0.545, 15.936], [8.076, 5.584, 17.758], [6.204, 8.106, 19.882], [3.747, 5.95, 16.08], [2.66, 8.008, 19.285], [4.826, 8.2, 17.823], [8.149, 5.152, 15.822], [0.392, 7.508, 14.449], [1.139, 1.895, 11.433], [4.174, 1.79, 15.701], [1.251, 8.071, 15.869], [8.79, 5.912, 14.302]]}, "structure_after_r2SCAN": {"cell_angstrom": [10.5, 10.5, 29.0], "elements": "O O O O Si O O Si O O O Si O O Si O O Si O O O O O O O O O O Si O Si O Si O O Si O Si O O O O Si O Si O O Si O O Si Si Si O O Si O O O O O Si Si O Si Si O Si Si Si O O O O O O O O O O Hf Hf Hf Hf Hf O Hf O O Hf Hf O O O O O O O O Hf O O O Hf Hf O Hf O O Hf Hf O Hf O O Hf O O O O O O Hf O O Hf Hf Hf O O Hf Hf Hf O Hf O O O O O O O O O Tl O O Ga O O Ga O O Ga O O Ga O Ga Tl Ga O", "tags": "010000101011000010001100101101100111011101101010101010001111111000110110212121212221211122121222221122121221111222212111122112112111222211111221111111111111111111", "positions_angstrom": [[1.927, 1.31, 7.807], [7.359, 7.458, 11.848], [3.949, 4.829, 6.036], [0.362, 1.265, 5.686], [1.901, 1.433, 6.174], [4.692, 8.739, 5.552], [6.461, 5.2, 12.623], [2.369, 4.428, 6.166], [10.547, 1.168, 12.636], [0.579, 6.617, 7.61], [3.446, 7.344, 16.502], [4.868, 5.418, 12.904], [9.398, 4.539, 7.387], [5.057, 4.369, 8.236], [8.849, 8.543, 6.231], [2.846, 0.21, 5.66], [9.025, 9.388, 12.795], [0.757, 1.27, 8.923], [10.086, 7.746, 5.51], [2.122, 8.178, 6.031], [1.002, 9.303, 12.139], [0.382, 6.34, 12.039], [7.41, 8.107, 5.598], [7.438, 3.297, 8.612], [5.405, 3.134, 10.497], [5.612, 6.641, 6.845], [4.92, 7.892, 9.678], [2.497, 8.065, 10.456], [5.364, 5.053, 6.806], [0.256, 8.732, 9.498], [4.302, 2.744, 11.646], [6.166, 9.104, 7.67], [8.04, 3.655, 7.135], [2.78, 2.63, 11.232], [0.301, 5.017, 9.725], [9.236, 8.288, 9.336], [9.86, 1.13, 8.119], [10.462, 10.104, 13.119], [4.788, 1.266, 12.163], [0.387, 2.436, 9.946], [2.357, 2.89, 5.612], [8.295, 9.272, 10.198], [7.345, 5.87, 11.453], [6.804, 4.389, 6.324], [9.974, 5.76, 10.868], [1.598, 4.3, 7.621], [4.314, 9.098, 11.947], [5.981, 8.136, 6.362], [6.693, 10.072, 12.037], [1.528, 5.65, 5.411], [5.216, 10.368, 11.473], [9.491, 1.085, 6.532], [6.162, 4.027, 9.378], [8.904, 10.156, 6.08], [3.611, 9.394, 7.858], [0.962, 7.053, 6.092], [4.361, 3.866, 12.832], [8.73, 4.99, 11.576], [9.105, 6.835, 10.009], [1.515, 0.244, 10.073], [6.663, 5.432, 10.041], [7.865, 9.01, 11.752], [3.988, 7.791, 11.016], [8.875, 8.168, 7.806], [4.966, 9.235, 8.749], [0.256, 5.11, 8.125], [4.207, 6.368, 11.737], [10.965, 6.088, 13.667], [3.306, 9.262, 6.258], [1.347, 9.176, 10.583], [5.148, 10.45, 9.83], [8.444, 2.309, 6.312], [3.378, 6.5, 23.355], [3.28, 2.624, 19.621], [3.374, 1.251, 23.358], [2.868, 9.636, 15.753], [6.876, 8.94, 23.414], [10.54, 2.494, 19.457], [5.123, 1.29, 21.404], [3.381, 0.933, 17.6], [10.377, 5.129, 21.884], [5.126, 2.544, 22.988], [1.627, 7.792, 22.985], [10.39, 4.044, 18.237], [8.625, 7.793, 22.985], [1.132, 8.091, 17.384], [1.622, 6.848, 19.229], [10.397, 0.024, 19.722], [8.625, 1.293, 21.403], [1.626, 2.542, 22.986], [1.752, 1.324, 19.051], [3.377, 8.941, 23.417], [3.457, 5.444, 19.74], [1.628, 4.014, 21.597], [1.622, 1.292, 21.402], [3.377, 3.692, 23.415], [10.375, 6.497, 23.356], [8.623, 6.543, 21.401], [4.734, 6.143, 14.29], [3.834, 9.267, 17.615], [6.874, 6.5, 23.356], [10.376, 3.688, 23.409], [5.119, 5.493, 17.663], [3.379, 10.379, 21.889], [10.134, 9.3, 18.066], [6.876, 1.251, 23.358], [6.876, 5.129, 21.885], [10.769, 9.974, 14.684], [8.492, 8.127, 17.723], [8.601, 6.808, 19.301], [3.398, 4.065, 18.259], [8.626, 9.266, 21.598], [6.876, 10.38, 21.888], [10.377, 8.937, 23.409], [6.877, 3.691, 23.412], [8.744, 1.348, 19.34], [5.124, 6.541, 21.399], [10.284, 5.375, 19.766], [5.566, -0.028, 17.708], [1.681, 2.96, 17.597], [5.376, 2.967, 18.154], [5.126, 4.014, 21.598], [5.126, 7.791, 22.986], [6.853, 0.481, 19.798], [0.792, 0.381, 17.38], [8.627, 2.544, 22.986], [4.915, 1.258, 19.21], [6.878, 4.273, 17.806], [5.126, 9.264, 21.599], [3.463, 4.256, 16.104], [1.643, 3.604, 15.516], [5.2, 6.881, 19.288], [10.378, 10.379, 21.886], [1.63, 9.265, 21.599], [3.377, 5.129, 21.885], [8.626, 4.016, 21.597], [8.336, 3.038, 18.371], [7.224, 4.37, 15.811], [6.889, 5.396, 19.59], [10.36, 7.893, 19.55], [10.205, 3.882, 16.138], [10.376, 1.247, 23.358], [1.625, 6.54, 21.401], [1.601, 5.346, 17.926], [7.591, 2.931, 13.648], [3.354, -0.044, 19.744], [1.235, 4.683, 13.91], [7.0, 9.31, 18.226], [2.05, 1.871, 14.819], [8.485, 0.084, 17.831], [1.522, 0.391, 15.7], [8.779, 5.51, 17.63], [6.927, 8.008, 19.733], [4.356, 5.903, 15.998], [3.369, 7.922, 19.158], [5.534, 8.112, 17.691], [8.89, 5.164, 15.756], [1.342, 7.296, 14.222], [1.194, 1.876, 11.462], [4.758, 1.542, 15.599], [1.955, 7.992, 15.706], [9.468, 6.06, 14.319]]}, "run_times": ["melt and quench of 2 cells with the learned potential PET-MAD, 64 runs (162 atoms): 3,101 to 7,456 s each on 4 vCPUs (AMD EPYC, Intel Xeon).", "r²SCAN relaxation, 126 runs (162 atoms): 112 to 1,014 s each on 16 vCPUs (AMD EPYC, Intel Xeon).", "HSE06 single point, 4 runs (162 atoms): 435 to 557 s each on 16 vCPUs (AMD EPYC)."]}